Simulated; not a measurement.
{"molecule": "AsMe3", "what": "How trimethylarsine ionises, takes up an electron and breaks into ions, in the gas", "formula": "C3H9As", "ligands": {"Me": "methyl"}, "about": "Each species is calculated as one molecule in vacuum, in its lowest form found. Molecules are chosen to fill series, and some have never been made.", "series": ["The ions of MMe3, in the gas", "The ions of AsMe2X, in the gas", "The ions of AsX3, in the gas", "The ions of AsH₃₋ₙMeₙ, in the gas", "The ions of AsMeₙ, in the gas", "The ions of AsMe₃₋ₙ(iPr)ₙ, in the gas", "The ions of AsMe₃₋ₙ(NCO)ₙ, in the gas", "The ions of AsMe₃₋ₙ(NHMe)ₙ, in the gas", "The ions of AsMe₃₋ₙ(SMe)ₙ, in the gas", "Ions by the loss of Me from MMe3, in the gas", "Ions by the loss of Me from AsMe2X, in the gas", "Ions by the loss of X from AsMe2X, in the gas", "Ions by the loss of X from AsX3, in the gas", "Ions by the loss of Me from AsH₃₋ₙMeₙ, in the gas", "Ions by the loss of Me from AsMeₙ, in the gas"], "method": {"program": "PySCF 2.15.1, with density fitting. Our own code converges most of its orbitals, by direct minimisation, moves the atoms, and does some of its sums in a faster order.", "structures": "Relaxed in ωB97X-D3(BJ) and def2-TZVP (def2-SVP on C and H past 12 atoms), with core potentials beyond Kr, and with diffuse s and p functions for an anion. Differences of its forces gave the harmonic vibrations. Hirshfeld's charges and spins rest on spherical, spin-restricted Hartree–Fock atoms in their ground configurations, with fractional fillings.", "search": "A neutral's shapes, conformers and spins were searched with the learned potential OrbMol-v2, and then with DFT. Each ion was relaxed in its likely spins, first in def2-SVP, from the neutral's structure, from forms that the potential proposed and, with up to 8 atoms, from stretched and bent ones. It's the lowest form that any start reached, even if its bonds changed. Other isomers weren't searched for, and may lie lower.", "energies": "Differences of single points on those structures, with all electrons and scalar relativity (X2C), in x2c-TZVPPall with diffuse s, p and d functions (on H, x2c-TZVPall with a diffuse s). Each electronic state is the lowest found in ωB97X-D3(BJ), and the other methods start from it. Open shells are unrestricted, and so is a singlet where that was found to lower it. The main method is ωB97M-V, whose VV10 term is added after convergence, and B2GP-PLYP is a double hybrid. Each species has the spin that is lowest in ωB97M-V, unless all three other functionals put another lower. PBE0, and r²SCAN more so, tend to spread a hole or an extra electron too widely, which makes such ions too stable. An anion counts only if it holds its electron, in ωB97M-V and at its own structure, since the energy of one that doesn't depends on the basis.", "CCSD(T)": "On BHandHLYP's determinant of the same state, in x2c-QZVPPall with diffuse s to f functions (on H, x2c-TZVPPall with diffuse s and p). The empty orbitals are cut to the natural ones with fillings over about 10⁻⁴, and MP2 adds the rest. The valence is correlated, with the outer core of groups 1 to 12 and the filled d shell of groups 13 and 14. It isn't extrapolated to a complete basis.", "shared_terms": "Every method's value includes the same spin–orbit shift, from two-component X2C with Boettger's screening, in a split-valence basis, with 30% exact and 70% non-collinear Slater exchange, whose spin part is scaled where a transition metal's spin would otherwise change. In tests that scaling itself lowered a state by up to 0.14 eV (2% of an ionisation energy), and which states had it isn't recorded. The shift can also miss much of a degenerate level's lowering, which matters most in small radicals of heavy metals. Adiabatic values and thresholds are for 0 K, with the same unscaled zero-point energies. Vertical ones have none. An affinity is positive where the anion lies below the neutral.", "neutrals_whose_search_was_refined_in_PBE0-D3(BJ)_in_dft": ["AsMe3", "AsMe2", "CH3"]}, "checks_against_measurements": ["On 58 measured vertical ionisation energies of main-group molecules (all closed-shell, and mostly halides, hydrides and organics), ωB97M-V is off by a mean of 0.14 eV (1.3%), which passes the limit of 3% that was set beforehand, as do its trends. Its mean signed error is -0.7%, and its largest is 0.64 eV. Its differences between related molecules are 8% off, and 123 of the 123 that are clearly not zero have the right sign. The other methods' mean errors are PBE0-D3(BJ) 2.6% on 58, r²SCAN-D4 3.9% on 58, B2GP-PLYP-D3(BJ) 1.5% on 58, CCSD(T) 0.8% on 57.", "On 34 measured adiabatic ionisation energies of main-group molecules (mostly small hydrides, halides and alkyls, and none of Ga, In, Sn or Zn), ωB97M-V is off by a mean of 0.16 eV (1.6%), which passes the limit of 3% that was set beforehand, as do its trends. Its mean signed error is -1.5%, and its largest is 0.49 eV. Its differences between related molecules are 6% off, and 62 of the 63 that are clearly not zero have the right sign. The other methods' mean errors are PBE0-D3(BJ) 2.0% on 52, r²SCAN-D4 2.6% on 52, B2GP-PLYP-D3(BJ) 1.4% on 52, CCSD(T) 0.7% on 52. Cases that ωB97M-V was probably fitted to don't count for it.", "On 16 measured thresholds of dissociative ionisation (of halomethanes, three hydrides and three carbonyls), ωB97M-V is off by a mean of 0.25 eV (2.1%), which passes the limit of 3% that was set beforehand, as do its trends. It had no case like this one, so this counts as unchecked.", "Vertical affinities and the other thresholds have no check of their own."], "check_of_the_search": "120 of these molecules, of up to 25 atoms, were drawn at random and calculated again from other starts, with twice the search. Of 63 main-group ones, 59 kept their ionisation energies and adiabatic affinity within 0.05 eV (about 0.5% of an ionisation energy), and in 1 a value changed by over 0.2 eV or only one search found the ion. Of 57 with a transition metal, 54 kept their ionisation energies and adiabatic affinity within 0.05 eV (about 0.5% of an ionisation energy), and in none a value changed by over 0.2 eV or only one search found the ion.", "check_in_a_second_code": "Psi4 1.11 repeated ωB97M-V's single points for 56 small molecules drawn at random, from its own first guess and with no search for the electronic state. Of 99 adiabatic ionisation energies and affinities, 88 agree within 0.02 eV (about 0.2% of an ionisation energy, or 1% of an affinity), and 9 differ by over 0.1 eV. In 8 of those Psi4's total energies are the higher, as they would be if it stopped in a higher state. The median difference is 0.3 meV. ", "ionisation": {"vertical_ionisation_energy": {"eV": {"ωB97M-V": 8.6, "PBE0-D3(BJ)": 8.52, "r²SCAN-D4": 8.51, "B2GP-PLYP-D3(BJ)": 8.58, "CCSD(T)": 8.67}, "agreement": "They agree on its sign, and span 0.16 eV (2% of ωB97M-V's).", "of_which_eV": {"spin–orbit": 0.0}}, "adiabatic_ionisation_energy": {"eV": {"ωB97M-V": 7.96, "PBE0-D3(BJ)": 7.84, "r²SCAN-D4": 7.86, "B2GP-PLYP-D3(BJ)": 7.92, "CCSD(T)": 8.02}, "agreement": "They agree on its sign, and span 0.18 eV (2% of ωB97M-V's).", "of_which_eV": {"zero-point": 0.0, "spin–orbit": 0.0}}, "the_ion's_relaxation_from_the_neutral's_structure_in_ωB97M-V_eV": -0.64, "the_orbital_that_is_emptied_in_ωB97M-V": {"percent_on": {"As 4p": 61, "C 2p": 14, "As 4s": 14, "H 1s": 10}, "rms_radius_Å": 1.7, "without_that_electron_it_is_a": "doublet"}}, "attachment": {"notes": ["At the neutral's structure, AsMe3⁻ isn't bound in these calculations, so no vertical affinity is given.", "No form of AsMe3⁻ was found that holds its electron and lies less than 1 eV above AsMe3, in ωB97X-D3(BJ) and without zero-point energy."]}, "breaking": {"a_threshold_is": "The least energy that an electron has to bring, for two parts at rest in their lowest forms. An ion can appear later than that, since no barrier or rate of breaking is calculated, and attachment happens only at the molecule's resonances, which aren't calculated either. A negative threshold means that the step gives out energy. To break a bond into neutrals or an ion pair, an electron usually has to excite the molecule first, which can take several eV more than the energy given. Only the breaks that are listed were calculated, and another, such as one within a ligand or the loss of H2 or HX, may need less.", "breaks": [{"parts": [{"species": "AsMe2", "name": "dimethylarsenic", "spins": {"AsMe2": "doublet", "AsMe2⁺": "singlet", "AsMe2⁻": "singlet"}, "in_ωB97M-V_eV": {"adiabatic ionisation energy": 7.77, "adiabatic electron affinity": 0.64}}, {"species": "CH3", "name": "methyl radical", "spins": {"CH3": "doublet", "CH3⁺": "singlet", "CH3⁻": "singlet"}, "in_ωB97M-V_eV": {"adiabatic ionisation energy": 9.74, "adiabatic electron affinity": 0.05}}], "thresholds": [{"bond dissociation energy at 0 K": "AsMe3 → AsMe2 + CH3", "eV": {"ωB97M-V": 2.74, "PBE0-D3(BJ)": 2.69, "r²SCAN-D4": 2.51, "B2GP-PLYP-D3(BJ)": 2.67, "CCSD(T)": 2.74}, "agreement": "They agree on its sign, and span 0.23 eV (8% of ωB97M-V's).", "of_which_eV": {"zero-point": -0.23, "spin–orbit": 0.0}}, {"dissociative ionisation": "e⁻ + AsMe3 → AsMe2⁺ + CH3 + 2 e⁻", "eV": {"ωB97M-V": 10.51, "PBE0-D3(BJ)": 10.55, "r²SCAN-D4": 10.47, "B2GP-PLYP-D3(BJ)": 10.5, "CCSD(T)": 10.6}, "agreement": "They agree on its sign, and span 0.13 eV (1% of ωB97M-V's).", "of_which_eV": {"zero-point": -0.26, "spin–orbit": -0.01}, "dissociation_energy_of_AsMe3⁺_into_these_in_ωB97M-V_eV": 2.55}, {"dissociative ionisation": "e⁻ + AsMe3 → AsMe2 + CH3⁺ + 2 e⁻", "eV": {"ωB97M-V": 12.47, "PBE0-D3(BJ)": 12.68, "r²SCAN-D4": 12.67, "B2GP-PLYP-D3(BJ)": 12.45, "CCSD(T)": 12.55}, "agreement": "They agree on its sign, and span 0.23 eV (2% of ωB97M-V's).", "of_which_eV": {"zero-point": -0.19, "spin–orbit": 0.0}, "dissociation_energy_of_AsMe3⁺_into_these_in_ωB97M-V_eV": 4.52}, {"dissociative attachment": "e⁻ + AsMe3 → AsMe2⁻ + CH3", "eV": {"ωB97M-V": 2.1, "PBE0-D3(BJ)": 2.12, "r²SCAN-D4": 1.95, "B2GP-PLYP-D3(BJ)": 2.07, "CCSD(T)": 2.04}, "agreement": "They agree on its sign, and span 0.17 eV (8% of ωB97M-V's).", "of_which_eV": {"zero-point": -0.26, "spin–orbit": 0.0}}, {"dissociative attachment": "e⁻ + AsMe3 → AsMe2 + CH3⁻", "eV": {"ωB97M-V": 2.69, "PBE0-D3(BJ)": 2.76, "r²SCAN-D4": 2.64, "B2GP-PLYP-D3(BJ)": 2.72, "CCSD(T)": 2.69}, "agreement": "They agree on its sign, and span 0.12 eV (4% of ωB97M-V's).", "of_which_eV": {"zero-point": -0.26, "spin–orbit": 0.0}}, {"ion pair": "e⁻ + AsMe3 → AsMe2⁺ + CH3⁻ + e⁻", "eV": {"ωB97M-V": 10.45, "PBE0-D3(BJ)": 10.62, "r²SCAN-D4": 10.6, "B2GP-PLYP-D3(BJ)": 10.55, "CCSD(T)": 10.55}, "agreement": "They agree on its sign, and span 0.17 eV (2% of ωB97M-V's).", "of_which_eV": {"zero-point": -0.29, "spin–orbit": -0.01}}]}], "notes": ["In ωB97M-V the lowest dissociative ionisation here is e⁻ + AsMe3 → AsMe2⁺ + CH3 + 2 e⁻, at 10.51 eV. It's the lowest in the other methods too.", "In ωB97M-V the lowest dissociative attachment here is e⁻ + AsMe3 → AsMe2⁻ + CH3, at 2.10 eV. It's the lowest in the other methods too."]}, "structures": [{"species": "AsMe3", "spin": "singlet", "in_ωB97X-D3(BJ)": {"parts": [{"part": "As", "count": 1, "Hirshfeld_charge_e": 0.16}, {"part": "Me", "count": 3, "distances_Å": {"As–C": 1.957}, "Hirshfeld_charge_e": -0.05}], "angles_degrees": {"C–As–C": [97]}, "zero_point_energy_eV": 3.038, "atoms_Å": "As 0.000 0.000 0.000; C -1.126 -1.601 0.029; H -1.344 -1.953 -0.991; H -2.072 -1.376 0.543; H -0.614 -2.401 0.584; C -1.047 1.010 -1.309; H -1.991 1.341 -0.850; H -0.485 1.903 -1.621; H -1.273 0.398 -2.195; C 1.354 -0.677 -1.241; H 2.014 0.146 -1.551; H 0.888 -1.121 -2.134; H 1.967 -1.439 -0.738"}}, {"species": "AsMe3⁺", "spin": "doublet", "⟨S²⟩_in_ωB97M-V": 0.75, "starts_relaxed": {"by the learned potential": 16, "by DFT": 2}, "in_ωB97X-D3(BJ)": {"parts": [{"part": "As", "count": 1, "Hirshfeld_charge_e": 0.54, "Hirshfeld_spin": 0.72}, {"part": "Me", "count": 3, "distances_Å": {"As–C": 1.91}, "Hirshfeld_charge_e": 0.15, "Hirshfeld_spin": 0.09}], "angles_degrees": {"C–As–C": [111]}, "zero_point_energy_eV": 3.034, "atoms_Å": "As 0.000 0.000 0.000; C -1.073 -1.516 0.448; H -1.384 -1.997 -0.494; H -1.958 -1.186 1.009; H -0.482 -2.219 1.049; C -0.997 1.291 -0.994; H -1.882 1.594 -0.418; H -0.363 2.163 -1.203; H -1.310 0.818 -1.940; C 1.587 -0.519 -0.928; H 2.198 0.369 -1.136; H 1.282 -0.996 -1.874; H 2.153 -1.233 -0.314"}}], "run_times": ["ωB97X-D3(BJ) relaxations of a neutral species, with its vibrations, and its single points in four functionals and with spin–orbit coupling, and its ions at that structure, its Hartree–Fock orbitals and its dipole in small fields, in PySCF, 3 runs (4 to 13 atoms): 35 to 388 s each on 4 vCPUs (AMD EPYC).", "CCSD(T) in a quadruple-zeta basis, in PySCF, 2 runs (13 atoms): 209 to 225 s each on 8 vCPUs (AMD EPYC).", "search over the ions' shapes, conformers and spins, with the learned potential OrbMol-v2, 3 runs (4 to 13 atoms): 24 to 28 s each on 4 vCPUs (AMD EPYC).", "ωB97X-D3(BJ) relaxations of a cation, with its vibrations, and its single points in four functionals and with spin–orbit coupling, in PySCF, 3 runs (4 to 13 atoms): 17 to 318 s each on 4 vCPUs (AMD EPYC).", "ωB97X-D3(BJ) relaxations of an anion, in PySCF (13 atoms): 76 s on 4 vCPUs (AMD EPYC).", "CCSD(T) in a quadruple-zeta basis, in PySCF, 6 runs (4 to 9 atoms): 9 to 266 s each on 4 vCPUs (AMD EPYC, Intel Xeon).", "ωB97X-D3(BJ) relaxations of an anion, with its vibrations, and its single points in four functionals and with spin–orbit coupling, in PySCF, 2 runs (4 to 9 atoms): 29 to 315 s each on 4 vCPUs (AMD EPYC)."]}